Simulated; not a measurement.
{"formula": "AgAlSiSe4", "space_group": "I-4", "property": "point defect", "of": {"defect": "Al vacancy"}, "method": {"name": "HSE06 supercell at one k-point, with the atoms held where r²SCAN+rVV10 left them after a search in PBEsol, and corrected for its size", "program": "VASP 6.6.1, with our DFT code for the band gap and the permittivities, and pydefect 0.10.1 for the correction", "known_error": "This sort of defect wasn't checked systematically, but donors' levels deeper than 0.1 eV were 0.3 eV from measured ones on average, and anion vacancies' 0.5 eV; it binds localised holes less deeply than our study in r²SCAN, by up to 2 eV in the widest gaps."}, "notes": ["Charges from +3 to −3 were calculated, in a supercell of 56 atoms whose images lie 11.5 Å apart. There, at one mean-value k-point, away from Γ, VASP relaxed 43 defect structures with PBEsol, and then, with r²SCAN+rVV10, the best at each charge that the defect held. A relaxation stops, often at its first step in the second functional, once it is predicted to gain under 4 meV more in the first or 8 meV in the second, and that gain is counted. One that runs out of steps may have up to 50 meV left. The size correction (after Kumagai and Oba) uses a static permittivity of 8.5 to 8.7 by axis.", "The remaining notes are on the crystal's structure and ground state.", "r²SCAN+rVV10 puts Cu's and Ag's filled d levels too high, so such a compound's gap is typically 0.6 to 1.1 eV too narrow, and can close."], "caution": "Some of these results are doubtful; see the notes after them.", "values": {"stable_charges": null, "transition_levels": null}, "structure": {"cell": {"a": 5.766, "c": 10.184}, "sites": [["Ag", "2a", 0, 0, 0], ["Al", "2c", 0, 0.5, 0.25], ["Si", "2b", 0, 0, 0.5], ["Se", "8g", 0.2166, 0.2304, 0.6354]], "relaxed_in": "r²SCAN+rVV10", "starting_structure": "a guess, made by putting other elements into a structure that a learned potential had relaxed, and scaling its cell"}, "ground_state": {"method": "r²SCAN+rVV10", "program": "our DFT code", "energy_above_hull_meV_per_atom": 0, "magnetic_order": "none"}, "notes_on_the_results": {"notes": ["VASP then ran HSE06 on eight of the defect's structures and on the perfect cell, with the atoms held. Those are the states that were stable in r²SCAN or might become so, and the hybrid hasn't tested any other charge. The valence-band top is the perfect cell's highest level, moved by r²SCAN's step from its k-point to the true top, and the gap of 2.9 eV is HSE06's by our DFT code.", "Its levels in HSE06 aren't settled, since not every run finished soundly.", "Counting from the valence-band top, the study from r²SCAN+rVV10's energies, in the same gap, has (+2/+1) at 0.30 eV; (+1/−1) at 0.43 eV; (−1/−2) unsettled at 1.41 eV; (−2/−3) at 1.75 eV. That study's energy at a charge of −2 isn't plain r²SCAN's, whose self-interaction tends to spread a carrier. The trapped hole's energy is taken from its orbital, as calculated in the same structure without that carrier.", "These further numbers aren't settled. By HSE06's own states, at +3, +2, +1, −1, −2 and −3, (+2/+1) lies 0.26 eV above the valence-band top, (+1/−1) lies 0.46 eV above the valence-band top, (−1/−2) lies 1.30 eV below the conduction-band bottom and (−2/−3) lies 1.22 eV below the conduction-band bottom."]}, "run_times": {"this_property": ["Our DFT code, r²SCAN single point, 2 runs (7 atoms): 13 s (245 k-points) and 14 s (4×4×4 k-mesh) on 4 vCPUs (AMD EPYC).", "Our DFT code, r²SCAN single point with band energies, 2 runs (7 atoms, 4×4×4 k-mesh): 12 s (bands at 19 k-points) and 20 s (bands at 63 k-points) on 4 vCPUs (AMD EPYC).", "Our DFT code, HSE06 single point with band energies (7 atoms, 4×4×4 k-mesh, bands at 4 k-points): 25 s on 16 vCPUs (AMD EPYC).", "Our DFT code, r²SCAN single point with band energies (7 atoms, 5×5×5 k-mesh, bands at 4 k-points): 6 s on 4 vCPUs (AMD EPYC).", "Our DFT code, r²SCAN DFPT Γ-point phonons, permittivity and Born charges with their ground state (7 atoms, 5×5×5 k-mesh, further k-points of its own for the field's response): 29 s on 16 vCPUs (Intel Xeon).", "pydefect, finite-size charge corrections, 63 runs: 2 to 4 s each on 4 vCPUs (Intel Xeon), summing to 2.3 min.", "Its runs, timed or not, include those on the perfect crystal, and the semilocal search for the defect's structures."]}}